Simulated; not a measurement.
{"formula": "AgAuAl2Te4", "space_group": "I-42m", "property": "band gap under pressure", "method": {"name": "r²SCAN+rVV10, from cells of slightly less and more volume with the shape and atoms relaxed, at 0 K", "program": "dft", "known_error": "In our tests of r²SCAN on nine mostly stiff crystals without moments, the gap's dE/d ln V was on average 1.0 eV from the measured one and its dE/dP 7 meV per GPa, though a soft crystal's error per GPa can be many times that."}, "notes": ["The slopes leave out spin–orbit coupling, which can change them.", "The remaining notes are on the crystal's structure and ground state.", "r²SCAN+rVV10 puts Cu's and Ag's filled d levels too high, so such a compound's gap is typically 0.6 to 1.1 eV too narrow, and can close.", "With spin–orbit coupling a gap in r²SCAN+rVV10 is usually too narrow, so it needn't be nearer the real one than the gap without."], "values": {"gap_slope_with_pressure_meV_per_GPa": 74.0, "gap_slope_with_log_volume_eV": -4.04, "least_direct_gap_slope_with_log_volume_eV": -4.04, "hydrostatic_bulk_modulus_GPa": 54.6}, "structure": {"cell": {"a": 6.105, "c": 12.846}, "sites": [["Ag", "2a", 0, 0, 0], ["Au", "2b", 0, 0, 0.5], ["Al", "4d", 0, 0.5, 0.25], ["Te", "8i", 0.2482, 0.2482, 0.3694]], "relaxed_in": "r²SCAN+rVV10", "starting_structure": "a calculated one from the Alexandria database"}, "ground_state": {"method": "r²SCAN+rVV10", "program": "dft", "energy_above_hull_meV_per_atom": 53, "band_gap_eV": 0.78, "band_gap_with_spin_orbit_eV": 0.61, "magnetic_order": "none"}, "notes_on_the_results": {"notes": ["With 2% less and more volume (steps of 0.02 in ln V), and the shape and atoms relaxed, the pressure changes by +1.15 and −1.04 GPa, which is a bulk modulus of 54.6 GPa. Each 1% of volume changes a by 0.34% and c by 0.31%.", "The r²SCAN+rVV10 gap changes by +82 meV when squeezed and by −80 meV when stretched, so dE/d ln V is −4.04 eV and dE/dP is 74.0 meV per GPa.", "The gap stays direct, so the least direct gap has nearly the same slope."]}, "run_times": {"this_property": ["r²SCAN+rVV10 relaxation in a fixed cell, 5 runs (8 atoms, 144 k-points): from 7 s to 13 s (both of those: 3 steps) on 16 vCPUs, summing to 48 s.", "r²SCAN+rVV10 single point with band energies, 3 runs (8 atoms, 5×5×5 k-mesh, bands at 31 k-points): 19 to 24 s each on 4 vCPUs (Intel Xeon), summing to 63 s.", "Together these used 17 vCPU-minutes."]}}